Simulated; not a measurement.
{"formula": "K2MoO2(P2O7)", "space_group": "C2/c", "property": "phonon spectrum", "method": {"name": "harmonic phonons by finite displacements in r²SCAN", "program": "The DFT code for the forces and phonopy 4.13 for the interpolation, with our own scripts for the force constants and sums", "known_error": "In our tests of r²SCAN on insulators without moments, the highest optical frequency at Γ, without any longitudinal shift, was typically 1.3% from the measured one (91 crystals) and the entropy at 298 K 1.2% (62), with nine in ten within about 6 and 4%, but one soft polar mode was 30% too low."}, "notes": ["The force constants are from frozen waves at 6 distinct wavevectors, on a superlattice that is at least 15 Å across.", "The LO–TO splitting is from Born charges and ε∞ found by perturbation theory with r²SCAN.", "The optical frequencies at Γ are without the shift of the longitudinal modes.", "The sums over the modes are given whether or not the crystal survives to each temperature, and leave out anharmonicity and thermal expansion.", "An instability between the calculated wavevectors could be missed, as could a weak one to a uniform strain.", "The Debye temperature is that of a Debye spectrum with the same mean frequency, and can lie far from the usual one, which rests on the sound waves.", "The dispersion's lines are in the reciprocal axes of the conventional cell, and run from Γ up to the wave that doubles the primitive cell. A point with * is interpolated, which is least sure for the lowest branches, and can make a real mode imaginary. At ζ = 0 the longitudinal modes have their shift for that direction. Only the lowest and the highest modes are listed, and … stands for the rest.", "Wavevectors q are in the reciprocal axes of the conventional cell.", "The remaining notes are on the crystal's structure and ground state.", "In a wide-gap oxide of Ti, V, Nb, Ta, Mo or W, the gap in r²SCAN is typically 0 to 15% below the measured edge of absorption, by our tests."], "structure": {"cell": {"a": 13.75, "b": 8.017, "c": 15.513, "beta": 98.81}, "sites": [["K", "8f", 0.1431, 0.0838, 0.4755], ["K", "8f", 0.1458, 0.1634, 0.7381], ["Mo", "8f", 0.1155, 0.3546, 0.136], ["P", "8f", 0.0375, 0.3018, 0.9237], ["P", "8f", 0.1289, 0.4182, 0.3448], ["O", "8f", 0.0267, 0.1493, 0.8681], ["O", "8f", 0.0369, 0.3201, 0.3552], ["O", "8f", 0.0533, 0.4113, 0.5824], ["O", "8f", 0.0723, 0.2496, 0.0198], ["O", "8f", 0.1227, 0.4823, 0.2493], ["O", "8f", 0.1276, 0.4109, 0.8994], ["O", "8f", 0.148, 0.1719, 0.1884], ["O", "8f", 0.2229, 0.3327, 0.379], ["O", "8f", 0.2251, 0.4271, 0.1121]], "relaxed_in": "r²SCAN", "starting_structure": "a measured one from the Crystallography Open Database"}, "values": {"has_imaginary_modes": false, "highest_frequency_cm-1": 1245, "optical_frequencies_at_gamma_cm-1": [40, 43, 44, 54, 59, 70, 71, 71, 75, 79, 79, 83, 86, 94, 95, 97, 97, 99, 100, 104, 108, 108, 110, 110, 116, 116, 117, 124, 124, 127, 129, 130, 131, 132, 133, 135, 140, 148, 148, 156, 158, 160, 161, 165, 172, 174, 181, 182, 186, 187, 193, 195, 201, 202, 202, 202, 204, 211, 218, 219, 228, 228, 233, 237, 244, 250, 250, 253, 257, 259, 263, 266, 269, 278, 282, 285, 287, 288, 289, 304, 306, 312, 316, 321, 327, 340, 350, 352, 357, 381, 381, 383, 387, 391, 398, 400, 405, 445, 445, 466, 466, 470, 470, 473, 483, 494, 501, 507, 510, 531, 531, 532, 534, 539, 547, 550, 551, 594, 602, 603, 605, 614, 617, 621, 626, 740, 742, 743, 743, 887, 892, 905, 917, 926, 928, 934, 935, 946, 954, 956, 957, 987, 998, 999, 1007, 1011, 1014, 1026, 1027, 1042, 1049, 1054, 1058, 1080, 1113, 1125, 1140, 1193, 1203, 1204, 1206, 1206, 1212, 1214, 1222], "highest_longitudinal_frequency_at_gamma_cm-1": 1245, "frequencies_at_zone_boundary_cm-1": {"q = (0, 0, 1/2)": [20, 20, 26, 26, 50, 50, 60, 60, 65, 65, 76, 76, 77, 77, 82, 82, 88, 88, 91, 91, 104, 104, 105, 105, 111, 111, 115, 115, 120, 120, 122, 122, 126, 126, 132, 132, 138, 138, 140, 140, 149, 149, 154, 154, 161, 161, 173, 173, 176, 176, 179, 179, 189, 189, 199, 199, 201, 201, 213, 213, 214, 214, 220, 220, 236, 236, 240, 240, 249, 249, 252, 252, 264, 264, 271, 271, 278, 278, 287, 287, 297, 297, 311, 311, 324, 324, 329, 329, 347, 347, 361, 361, 381, 381, 385, 385, 395, 395, 404, 404, 449, 449, 470, 470, 470, 470, 479, 479, 498, 498, 509, 509, 533, 533, 535, 535, 547, 547, 550, 550, 599, 599, 603, 603, 615, 615, 624, 624, 741, 741, 743, 743, 895, 895, 917, 917, 928, 928, 941, 941, 955, 955, 965, 965, 992, 992, 1010, 1010, 1012, 1012, 1029, 1029, 1051, 1051, 1065, 1065, 1099, 1099, 1136, 1136, 1201, 1201, 1205, 1205, 1211, 1211, 1220, 1220], "q = (1/2, 1/2, 0)": [28, 43, 53, 58, 59, 60, 65, 67, 69, 70, 72, 74, 79, 83, 84, 90, 92, 94, 95, 97, 98, 102, 105, 108, 109, 110, 111, 113, 119, 120, 120, 121, 123, 125, 129, 129, 131, 133, 137, 145, 145, 149, 152, 156, 163, 165, 170, 172, 173, 176, 181, 185, 188, 195, 196, 200, 201, 201, 205, 207, 212, 218, 219, 228, 230, 231, 235, 244, 250, 251, 252, 256, 259, 262, 263, 268, 279, 283, 286, 286, 291, 291, 300, 302, 313, 314, 321, 326, 341, 351, 351, 351, 381, 381, 384, 384, 392, 398, 405, 409, 443, 446, 464, 466, 471, 473, 475, 482, 495, 502, 506, 511, 531, 532, 535, 535, 542, 544, 546, 547, 596, 603, 603, 608, 615, 621, 622, 624, 741, 741, 743, 744, 887, 893, 908, 916, 923, 925, 935, 936, 950, 954, 954, 964, 989, 995, 996, 1012, 1014, 1019, 1024, 1027, 1044, 1050, 1052, 1052, 1081, 1109, 1116, 1144, 1197, 1202, 1203, 1212, 1221, 1224, 1227, 1234], "q = (1, 0, 0)": [39, 41, 42, 50, 52, 55, 62, 63, 63, 65, 70, 71, 81, 82, 86, 88, 96, 96, 96, 97, 101, 105, 107, 109, 111, 112, 113, 114, 115, 118, 120, 125, 128, 128, 131, 133, 136, 138, 140, 141, 143, 144, 148, 151, 162, 165, 171, 171, 173, 179, 180, 180, 190, 195, 196, 196, 199, 200, 204, 207, 212, 219, 221, 227, 229, 230, 232, 244, 247, 248, 251, 255, 259, 266, 266, 267, 280, 284, 286, 288, 288, 295, 297, 303, 313, 314, 320, 326, 341, 347, 352, 354, 381, 382, 383, 384, 394, 401, 409, 412, 442, 445, 462, 465, 472, 474, 474, 481, 495, 505, 509, 513, 527, 530, 534, 536, 542, 545, 548, 549, 594, 602, 603, 605, 616, 618, 618, 625, 741, 743, 743, 744, 888, 893, 912, 919, 920, 927, 932, 933, 949, 954, 956, 967, 988, 996, 1004, 1006, 1013, 1015, 1024, 1027, 1046, 1047, 1049, 1050, 1081, 1117, 1118, 1151, 1192, 1200, 1205, 1213, 1222, 1229, 1232, 1234], "q = (1, 0, 1/2)": [41, 41, 47, 47, 57, 57, 58, 58, 66, 66, 73, 73, 82, 82, 89, 89, 94, 94, 98, 98, 101, 101, 108, 108, 110, 110, 112, 112, 116, 116, 127, 127, 128, 128, 132, 132, 133, 133, 140, 140, 145, 145, 147, 147, 157, 157, 171, 171, 177, 177, 184, 184, 189, 189, 197, 197, 201, 201, 212, 212, 214, 214, 219, 219, 234, 234, 237, 237, 247, 247, 249, 249, 265, 265, 269, 269, 277, 277, 289, 289, 295, 295, 302, 302, 314, 314, 324, 324, 343, 343, 353, 353, 382, 382, 383, 383, 397, 397, 411, 411, 444, 444, 464, 464, 473, 473, 478, 478, 500, 500, 512, 512, 532, 532, 535, 535, 538, 538, 550, 550, 599, 599, 603, 603, 616, 616, 622, 622, 742, 742, 744, 744, 899, 899, 909, 909, 920, 920, 934, 934, 954, 954, 968, 968, 980, 980, 1010, 1010, 1014, 1014, 1026, 1026, 1045, 1045, 1050, 1050, 1092, 1092, 1141, 1141, 1195, 1195, 1210, 1210, 1225, 1225, 1234, 1234], "q = (1/2, 1/2, 1/2)": [43, 43, 52, 52, 60, 60, 63, 65, 67, 70, 72, 77, 82, 83, 85, 89, 91, 93, 97, 99, 99, 102, 103, 104, 108, 109, 113, 115, 119, 119, 122, 123, 124, 125, 129, 129, 132, 135, 137, 139, 141, 148, 150, 153, 159, 168, 170, 170, 176, 177, 182, 185, 187, 189, 198, 199, 200, 204, 211, 212, 215, 217, 219, 220, 233, 237, 237, 239, 247, 247, 250, 251, 264, 265, 266, 266, 278, 280, 288, 289, 297, 299, 300, 302, 313, 313, 324, 324, 344, 346, 351, 351, 381, 382, 383, 384, 395, 395, 407, 407, 445, 446, 465, 466, 472, 472, 478, 479, 498, 498, 508, 511, 532, 533, 536, 536, 538, 538, 549, 549, 600, 602, 604, 604, 619, 620, 622, 623, 741, 742, 742, 744, 896, 897, 904, 916, 924, 925, 930, 936, 950, 953, 965, 970, 974, 982, 1005, 1013, 1018, 1021, 1024, 1026, 1044, 1048, 1052, 1053, 1088, 1091, 1129, 1140, 1196, 1203, 1205, 1211, 1218, 1224, 1230, 1232]}, "dispersion_cm-1": {"(ζ, 0, 0)": {"ζ = 0": [0, 0, 0, 40, 43, 44, 54, 59, 70, 71, 71, 75, 79, 79, 83, 86, 94, "…", 1206, 1206, 1212, 1214, 1222, 1246], "ζ = 1/2*": [17, 21, 41, 44, 48, 50, 54, 66, 66, 67, 71, 76, 77, 82, 86, "…", 1208, 1218, 1225, 1228, 1241], "ζ = 1": [39, 41, 42, 50, 52, 55, 62, 63, 63, 65, 70, 71, 81, 82, 86, 88, "…", 1213, 1222, 1229, 1232, 1234]}, "(0, ζ, 0)": {"ζ = 0": [0, 0, 0, 40, 43, 44, 55, 59, 69, 71, 74, 75, 79, 79, 84, 86, 94, 95, "…", 1206, 1212, 1214, 1222, 1234], "ζ = 1/2*": [29, 45, 46, 54, 57, 61, 62, 67, 68, 69, 76, 76, 81, 83, 84, "…", 1215, 1219, 1220, 1225, 1234], "ζ = 1": [39, 41, 42, 50, 52, 55, 62, 63, 63, 65, 70, 71, 81, 82, 86, 88, "…", 1213, 1222, 1229, 1232, 1234]}, "(0, 0, ζ)": {"ζ = 0": [0, 0, 0, 40, 43, 44, 54, 59, 70, 71, 71, 75, 79, 79, 83, 86, 94, "…", 1206, 1206, 1211, 1212, 1214, 1222], "ζ = 1/4*": [10, 13, 30, 32, 38, 48, 51, 64, 68, 69, 75, 76, 79, 80, 83, "…", 1206, 1211, 1212, 1216, 1222], "ζ = 1/2": [20, 20, 26, 26, 50, 50, 60, 60, 65, 65, 76, 76, 77, 77, 82, 82, 88, 88, 91, 91, 104, 104, 105, 105, 111, 111, 115, 115, 120, 120, "…", 1136, 1136, 1201, 1201, 1205, 1205, 1211, 1211, 1220, 1220]}}, "density_of_states": {"bin_width_cm-1": 100, "percent_of_modes": [12, 21, 15, 9, 7, 7, 4, 2, 1, 7, 7, 2, 4]}, "mean_frequency_cm-1": 446, "mean_frequency_by_element_cm-1": {"K": 117, "Mo": 272, "P": 637, "O": 496}, "debye_temperature_of_the_mean_frequency_K": 855, "widest_gap_cm-1": 142, "branch_groups": [{"branches": 92, "range_cm-1": [0, 361], "kinetic_energy_percent": {"O": 55, "K": 26, "Mo": 10}}, {"branches": 8, "range_cm-1": [380, 412], "kinetic_energy_percent": {"O": 88}}, {"branches": 2, "range_cm-1": [442, 456], "kinetic_energy_percent": {"O": 83, "P": 15}}, {"branches": 6, "range_cm-1": [462, 483], "kinetic_energy_percent": {"O": 90}}, {"branches": 4, "range_cm-1": [494, 513], "kinetic_energy_percent": {"O": 74, "P": 25}}, {"branches": 8, "range_cm-1": [527, 553], "kinetic_energy_percent": {"O": 71, "P": 28}}, {"branches": 8, "range_cm-1": [594, 626], "kinetic_energy_percent": {"O": 72, "P": 26}}, {"branches": 4, "range_cm-1": [740, 745], "kinetic_energy_percent": {"P": 52, "O": 48}}, {"branches": 28, "range_cm-1": [887, 1151], "kinetic_energy_percent": {"O": 79, "P": 17}}, {"branches": 8, "range_cm-1": [1192, 1245], "kinetic_energy_percent": {"O": 57, "P": 43}}], "zero_point_energy_meV_per_atom": 82.9, "vibrational_free_energy_meV_per_atom": {"50 K": 83, "100 K": 80, "200 K": 70, "298 K": 52, "600 K": -35, "1000 K": -203}, "vibrational_entropy_J_per_K_mol_atoms": {"50 K": 2.1, "100 K": 6.4, "200 K": 14.2, "298 K": 20.5, "600 K": 34.2, "1000 K": 45.9}, "isochoric_heat_capacity_J_per_K_mol_atoms": {"50 K": 4.0, "100 K": 8.6, "200 K": 14.0, "298 K": 17.2, "600 K": 21.9, "1000 K": 23.7}, "isochoric_specific_heat_at_298_K_J_per_g_K": 0.634, "mean_on_site_force_constant_N_per_m": {"K": 36, "Mo": 791, "P": 1013, "O": 344}, "rms_displacement_along_one_axis_at_298_K_Å": {"K": 0.15, "Mo": 0.103, "P": 0.105, "O": 0.133}, "rms_displacement_along_one_axis_at_0_K_Å": {"K": 0.065, "Mo": 0.038, "P": 0.044, "O": 0.064}, "rms_displacement_by_axis_at_298_K_Å": {"K": {"a": 0.142, "b": 0.161, "c": 0.147}, "Mo": {"a": 0.098, "b": 0.117, "c": 0.094}, "P": {"a": 0.102, "b": 0.119, "c": 0.094}, "O": {"a": 0.129, "b": 0.141, "c": 0.129}}}, "ground_state": {"method": "r²SCAN", "program": "dft", "energy_above_hull_meV_per_atom": 0, "magnetic_order": "none"}, "notes_on_the_results": {"notes": ["The zone's boundary is listed only where a wave doubles the cell. The softest mode there has 40% of its kinetic energy on O, 22% on Mo, 21% on K and 17% on P, and moves the atoms mostly along b."]}, "run_times": {"this_property": ["r²SCAN single point, 382 runs: from 13 s (56 atoms, 24 k-points) to 2.3 min (112 atoms, 12 k-points) on 16 vCPUs, summing to 3.9 h.", "r²SCAN DFPT permittivity and Born charges with their ground state (56 atoms, 15 k-points, further k-points of its own for the field's response): 28 s on 16 vCPUs (AMD EPYC).", "phonopy, phonon spectrum and thermal properties from given force constants (56 atoms): 19 s on 4 vCPUs (AMD EPYC).", "phonopy, phonon density of states from given force constants (56 atoms): 6 s on 4 vCPUs (AMD EPYC).", "phonopy, phonon dispersion from given force constants (56 atoms): 3 s on 4 vCPUs (AMD EPYC).", "Together these used 63 vCPU-hours."]}}